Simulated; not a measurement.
{"formula": "RbNaCa2I6", "space_group": "R3", "property": "electric field gradients and quadrupole couplings", "method": {"name": "r²SCAN+rVV10", "program": "dft", "known_error": "In our tests on 74 crystals, 83 quadrupole couplings of various elements lay typically 10% from the measured ones, and within 25% four times in five, though small ones can be far off."}, "notes": ["The gradients are for atoms at rest. Vzz is the tensor's principal value of largest size. A coupling is the size of eQVzz/h, for the isotope's tabulated quadrupole moment Q (Stone, IAEA, INDC(NDS)-0833, 2021). A site's number counts its element's sites in the structure's order.", "Spin–orbit coupling is left out, which can move the gradients at and beside I. In our tests it moved some heavy elements' by next to nothing, and Bi's in Bi₂Se₃ by over half.", "The remaining notes are on the crystal's structure and ground state.", "The gap of a halide in r²SCAN+rVV10 is typically 25 to 35% too narrow, by our tests.", "With spin–orbit coupling a gap in r²SCAN+rVV10 is usually too narrow, so it needn't be nearer the real one than the gap without."], "caution": "Some of these results are doubtful; see the notes after them.", "values": {"sites": {"Rb": {"Vzz_1e21_V_per_m2": 2.42, "asymmetry": 0.0, "isotope": "87Rb", "quadrupole_coupling_size_MHz": 7.81, "highest_NQR_line_MHz": 3.91}, "Na": {"Vzz_1e21_V_per_m2": 0.108, "asymmetry": 0.0, "isotope": "23Na", "quadrupole_coupling_size_MHz": 0.272, "highest_NQR_line_MHz": 0.136}, "Ca1": {"Vzz_1e21_V_per_m2": 0.0}, "Ca2": {"Vzz_1e21_V_per_m2": 0.078, "asymmetry": 0.0, "isotope": "43Ca", "quadrupole_coupling_size_MHz": 0.077, "highest_NQR_line_MHz": 0.017}, "I1": {"Vzz_1e21_V_per_m2": 11.4, "asymmetry": 0.92, "Vzz_axis": "at 18° to its shortest bond (to Ca)", "isotope": "127I", "quadrupole_coupling_size_MHz": 190, "highest_NQR_line_MHz": 51.0}, "I2": {"Vzz_1e21_V_per_m2": 15.2, "asymmetry": 0.17, "Vzz_axis": "at 14° to its shortest bond (to Ca)", "isotope": "127I", "quadrupole_coupling_size_MHz": 254, "highest_NQR_line_MHz": 75.6}}}, "structure": {"cell": {"a": 8.236, "c": 21.336}, "sites": [["Rb", "3a", 0, 0, 0], ["Na", "3a", 0, 0, 0.4776], ["Ca", "3a", 0, 0, 0.2805], ["Ca", "3a", 0, 0, 0.7886], ["I", "9b", 0.0053, 0.3656, 0.5383], ["I", "9b", 0.0095, 0.593, 0.0402]], "relaxed_in": "r²SCAN+rVV10", "starting_structure": "a calculated one from the Alexandria database"}, "ground_state": {"method": "r²SCAN+rVV10", "program": "dft", "energy_above_hull_meV_per_atom": 51, "magnetic_order": "none"}, "notes_on_the_results": {"notes": ["By Löwdin's projections, I1's p orbital along the axis of Vzz holds 1.78 electrons, and the two across it 1.88 each on average; I2's p orbital along the axis of Vzz holds 1.78 electrons, and the two across it 1.89 each on average. These counts move charge from anions to cations, so they compare only between sites with like neighbours, and to about 0.03 electron. In our tests an imbalance of under 0.2 electron followed the gradient poorly.", "At Ca1, Vzz is under 0.005 in size, and is counted as zero.", "Where the asymmetry is near 1, Vzz's sign and axis say little."]}, "run_times": {"this_property": ["r²SCAN+rVV10 single point with electric field gradients (10 atoms, 98 k-points): 58 s on 4 vCPUs (Intel Xeon).", "r²SCAN+rVV10 single point (10 atoms, 98 k-points): 70 s on 4 vCPUs (Intel Xeon).", "Together these used 8.5 vCPU-minutes."]}}